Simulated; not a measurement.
{"formula": "BaInSn", "space_group": "P6_3/mmc", "property": "plasma frequency and Fermi velocity", "method": {"name": "r²SCAN", "program": "The DFT code and BoltzTraP2 26.3.1", "known_error": "In our tests on 28 metals, its plasma frequencies missed the measured ones by 13% in the median and were mostly too high, most of all in the magnets Fe and FeSn, at 1.7 and 2.6 times the measured."}, "notes": ["BoltzTraP2 interpolated the bands from 4940 irreducible k-points. The sums over the Fermi surface are at 300 K, without spin–orbit coupling. The plasma frequency is Drude's, unscreened. All electrons are taken to have one mean free path λ, which isn't calculated. Correlations that make electrons heavier are left out."], "structure": {"cell": {"a": 4.917, "c": 20.05}, "sites": [["Ba", "2a", 0, 0, 0], ["Ba", "2b", 0, 0, 0.25], ["In", "4f", "1/3", "2/3", 0.1535], ["Sn", "4f", "1/3", "2/3", 0.6124]], "relaxed_in": "r²SCAN", "starting_structure": "a calculated one from the Open Quantum Materials Database"}, "values": {"plasma_frequency_eV": 1.61, "rms_fermi_velocity_1e5_m_per_s": 4.0, "resistivity_times_mean_free_path_1e-16_ohm_m2": 87.0, "lowest_plasma_frequency_eV": 1.59, "highest_plasma_frequency_eV": 1.64, "resistivity_times_mean_free_path_along_best_axis_1e-16_ohm_m2": 74.0, "resistivity_times_mean_free_path_along_worst_axis_1e-16_ohm_m2": 95.3}, "ground_state": {"method": "r²SCAN", "program": "dft", "energy_above_hull_meV_per_atom": 0, "magnetic_order": "none"}, "notes_on_the_results": {"notes": ["The plasma frequency is 1.59 eV in the ab plane and 1.64 along c, with a root mean square of 1.61. On their own k-mesh, these sums have 0.22 states per eV and atom at the Fermi level.", "The resistivity times λ is 95.3 × 10⁻¹⁶ Ω m² in the ab plane and 74.0 along c, with a harmonic mean of 87.0."]}, "run_times": {"this_property": ["r²SCAN single point with band energies (12 atoms, 128 k-points, bands at 28 k-points): 24 s on 4 vCPUs (AMD EPYC).", "r²SCAN single point with band energies, 14 runs (12 atoms, 128 k-points): from 14 s (bands at 72 k-points) to 83 s (bands at 1,764 k-points) on 16 vCPUs (AMD EPYC), summing to 9.5 min.", "BoltzTraP2, band interpolation and Boltzmann transport, 6 runs (12 atoms, 5 bands): from 2 s (72 irreducible k-points) to 28 s (1,764 irreducible k-points) on 4 vCPUs (AMD EPYC), summing to 44 s.", "BoltzTraP2, band interpolation and Boltzmann transport (12 atoms, 5 bands, 4,940 irreducible k-points): 2.8 min on 32 vCPUs (AMD EPYC).", "Together these used 4.1 vCPU-hours."]}}